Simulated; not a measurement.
{"formula": "YTaO4", "space_group": "P2/c", "property": "spin–orbit splittings at the band edges", "method": {"name": "r²SCAN with spin–orbit coupling", "program": "dft", "known_error": "In our tests on 11 semiconductors with no atom heavier than tellurium, r²SCAN's split-off energies were typically 5% under the measured ones (in Carrier and Wei, arXiv:cond-mat/0403409), while its gaps are usually too narrow, and its spin splittings have had only one test against measurement (Sakano et al., arXiv:1205.3005)."}, "notes": ["The bands, and so the gap, were made self-consistent with spin–orbit coupling, with no atom moved.", "The crystal has an inversion, which with time reversal keeps every level twofold, so no band's spins are split.", "Coordinates of k are in the reciprocal axes of the conventional cell.", "The remaining notes are on the crystal's structure and ground state.", "In a wide-gap oxide of Ti, V, Nb, Ta, Mo or W, the gap in r²SCAN is typically 0 to 15% below the measured edge of absorption, by our tests."], "structure": {"cell": {"a": 5.115, "b": 5.459, "c": 5.305, "beta": 96.47}, "sites": [["Y", "2e", 0, 0.2339, 0.25], ["Ta", "2f", 0.5, 0.6947, 0.25], ["O", "4g", 0.2513, 0.0841, 0.5994], ["O", "4g", 0.2683, 0.4367, 0.9925]], "relaxed_in": "r²SCAN", "starting_structure": "a measured one from the Crystallography Open Database"}, "values": {"r²SCAN_gap_without_the_coupling_eV": 4.59, "r²SCAN_gap_with_the_coupling_eV": 4.56, "valence_top_at": "Γ", "conduction_bottom_at": "near k = (0.35, 0.5, 0.37)", "valence_spin_splitting_meV": 0, "valence_spin_splitting_coefficient_α_eV_Å": 0, "conduction_spin_splitting_meV": 0, "conduction_spin_splitting_coefficient_α_eV_Å": 0}, "measured": ["Measured: band gap 5.1 eV (powder, absorption edge and luminescence excitation).", "Measured: optical gap 5.1 eV (at an unstated temperature, from absorption and luminescence, on a powder)."], "ground_state": {"method": "r²SCAN", "program": "dft", "energy_above_hull_meV_per_atom": 0, "magnetic_order": "none"}, "notes_on_the_results": {"notes": ["Without the coupling, neither edge is a threefold level that lies clear of the other bands, so no split-off energy is given."]}, "run_times": {"this_property": ["r²SCAN+SOC single point with band energies (12 atoms, 72 k-points, with a search for the band edges): 2.1 min on 16 vCPUs (Intel Xeon)."]}}